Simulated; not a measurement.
{"series": "P on B's site in different crystals, at a charge of +1, as a scatterer of heat", "what_changes": "the host, in order of its own conductivity", "about": "These values are gathered from the members' own records, and the series may have further members that aren't given here. A pair of members is compared in the methods that have both. The methods disagree on it if two put it in opposite orders, each by more than any stated margin, and it's otherwise too close to tell if one is within that margin. Signs are counted likewise. A percentage is null where the mean size is within the margin. Agreement between methods doesn't show that they're right.", "quantities": [{"quantity": "the thermal resistivity that 1e20 defects per cm³ add at 300 K, in m K/kW", "methods_and_checks": ["Each value is from VASP's force constants in that method, our T-matrix for one defect, and phono3py's Boltzmann equation, with our own sum over the three lowest branches. HSE06 and PBEsol take part of their force constants from r²SCAN, so the three aren't independent. Scattering by free carriers is left out, and for dopants that give them the measured added resistivity is typically four times r²SCAN's. For other impurities r²SCAN's is typically off by a factor of 1.6, either way. Both missed our pass mark of 1.5. Defects nearly always lower the conductivity, so the tally of signs says little here."], "members": [{"member": "cubic BN", "r²SCAN": 1.07, "HSE06": 0.97, "PBEsol": 1.08}, {"member": "BAs", "note": "It's rough in every method, for a reason that its own record gives.", "r²SCAN": 8.38, "HSE06": 8.15, "PBEsol": 7.55}], "agreement": {"all methods": {"on_each_member's_sign": {"agree": 2, "disagree": 0}, "on_each_pair's_order": {"agree": 1, "disagree": 0}}, "HSE06 against r²SCAN": {"on_each_member's_sign": {"agree": 2, "disagree": 0}, "on_each_pair's_order": {"agree": 1, "disagree": 0}, "mean_difference": -0.165, "mean_absolute_difference_as_percent_of_the_mean_size": 3.5, "mean_absolute_difference_in_changes_between_members_as_percent_of_their_mean_size": 1.8}, "PBEsol against r²SCAN": {"on_each_member's_sign": {"agree": 2, "disagree": 0}, "on_each_pair's_order": {"agree": 1, "disagree": 0}, "mean_difference": -0.41, "mean_absolute_difference_as_percent_of_the_mean_size": 8.9, "mean_absolute_difference_in_changes_between_members_as_percent_of_their_mean_size": 11.5}}}, {"quantity": "the fall in the conductivity, as a mean over directions, at 300 K with 1e20 defects per cm³, in per cent", "methods_and_checks": ["Each value is from VASP's force constants in that method, our T-matrix for one defect, and phono3py's Boltzmann equation, with our own sum over the three lowest branches. HSE06 and PBEsol take part of their force constants from r²SCAN, so the three aren't independent. Scattering by free carriers is left out, and for dopants that give them the measured added resistivity is typically four times r²SCAN's. For other impurities r²SCAN's is typically off by a factor of 1.6, either way. Both missed our pass mark of 1.5. Defects nearly always lower the conductivity, so the tally of signs says little here."], "members": [{"member": "cubic BN", "r²SCAN": 45.7, "HSE06": 46.0, "PBEsol": 47.6}, {"member": "BAs", "note": "It's rough in every method, for a reason that its own record gives.", "r²SCAN": 92.4, "HSE06": 92.9, "PBEsol": 90.4}], "agreement": {"margin": 1.0, "all methods": {"on_each_member's_sign": {"agree": 2, "disagree": 0}, "on_each_pair's_order": {"agree": 1, "disagree": 0}}, "HSE06 against r²SCAN": {"on_each_member's_sign": {"agree": 2, "disagree": 0}, "on_each_pair's_order": {"agree": 1, "disagree": 0}, "mean_difference": 0.4, "mean_absolute_difference_as_percent_of_the_mean_size": 0.6, "mean_absolute_difference_in_changes_between_members_as_percent_of_their_mean_size": 0.4}, "PBEsol against r²SCAN": {"on_each_member's_sign": {"agree": 2, "disagree": 0}, "on_each_pair's_order": {"agree": 1, "disagree": 0}, "mean_difference": -0.05, "mean_absolute_difference_as_percent_of_the_mean_size": 2.8, "mean_absolute_difference_in_changes_between_members_as_percent_of_their_mean_size": 8.4}}}, {"quantity": "the guest's mean stiffness against being moved alone, as a change in per cent from that of the atom that it replaces", "methods_and_checks": ["Each value is from VASP's force constants in that method, our T-matrix for one defect, and phono3py's Boltzmann equation, with our own sum over the three lowest branches. HSE06 and PBEsol take part of their force constants from r²SCAN, so the three aren't independent. Scattering by free carriers is left out, and for dopants that give them the measured added resistivity is typically four times r²SCAN's. For other impurities r²SCAN's is typically off by a factor of 1.6, either way. Both missed our pass mark of 1.5."], "members": [{"member": "cubic BN", "r²SCAN": 43.0, "HSE06": 41.0, "PBEsol": 37.0}, {"member": "BAs", "note": "It's rough in every method, for a reason that its own record gives.", "r²SCAN": -12.0, "HSE06": -11.0, "PBEsol": -11.0}], "agreement": {"margin": 2.0, "all methods": {"on_each_member's_sign": {"agree": 2, "disagree": 0}, "on_each_pair's_order": {"agree": 1, "disagree": 0}}, "HSE06 against r²SCAN": {"on_each_member's_sign": {"agree": 2, "disagree": 0}, "on_each_pair's_order": {"agree": 1, "disagree": 0}, "mean_difference": -0.5, "mean_absolute_difference_as_percent_of_the_mean_size": 5.5, "mean_absolute_difference_in_changes_between_members_as_percent_of_their_mean_size": 5.5}, "PBEsol against r²SCAN": {"on_each_member's_sign": {"agree": 2, "disagree": 0}, "on_each_pair's_order": {"agree": 1, "disagree": 0}, "mean_difference": -2.5, "mean_absolute_difference_as_percent_of_the_mean_size": 12.7, "mean_absolute_difference_in_changes_between_members_as_percent_of_their_mean_size": 12.7}}}]}